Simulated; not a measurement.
{"formula": "Mg3WRh4", "space_group": "I4/mmm", "property": "relaxed structure and formation energy", "method": {"name": "r²SCAN", "program": "dft", "known_error": "On alloys and other crystals with few anions or none in our tests, it missed measured formation enthalpies by 0.05 eV per atom and volumes by 1.5% on average. Its competing phases and elements may have used any of our builds. Put on one zero, their energies agreed within 0.13 meV per atom in nine of ten, but about one magnetic run in fifty ended in another state."}, "notes": ["A learned potential took the relaxation's first steps, and DFT finished it. No distortion of lower symmetry was looked for, except any that an order of spins or orbitals brings, so the crystal may be unstable against one.", "The values with spin–orbit coupling rest on a further run, with no atom moved. All the others leave it out.", "The hull is built from a list of measured and predicted phases of these elements, in the same method. Most of those were relaxed by a learned potential and then loosely by DFT, which in a few left the potential's cell as it was.", "In our tests the cohesive energies of 22 transition metals missed by 0.4 eV per atom on average, and a compound carries its elements' errors in proportion.", "The states at the Fermi level are averaged over about 0.1 eV.", "A label such as Mg1 counts that element's sites, in the structure's order.", "The formation energy is relative to hcp Mg, bcc W and fcc Rh.", "Our list of phases has no other structure of this formula, so none was compared."], "structure": {"cell": {"a": 4.356, "c": 12.404}, "sites": [["Mg", "2a", 0, 0, 0], ["Mg", "4e", 0, 0, 0.2472], ["W", "2b", 0, 0, 0.5], ["Rh", "8g", 0, 0.5, 0.1194]], "relaxed_in": "r²SCAN", "before_relaxation": {"source": "a guess, made by putting other elements into another crystal's structure, and relaxing or resizing it with learned potentials", "space_group": "I4/mmm", "cell": {"a": 4.373, "c": 12.368}, "sites": [["Mg", "2a", 0, 0, 0], ["Mg", "4e", 0, 0, 0.2466], ["W", "2b", 0, 0, 0.5], ["Rh", "8g", 0, 0.5, 0.119]]}}, "values": {"formation_energy_eV_per_atom": -0.467, "energy_above_hull_meV_per_atom": 9, "cohesive_energy_eV_per_atom": 4.83, "band_gap_eV": 0.0, "states_at_fermi_level_per_eV_per_atom": 0.22, "unenhanced_sommerfeld_coefficient_mJ_per_K2_per_mol_of_atoms": 0.53, "density_g_per_cm3": 9.43, "volume_Å3_per_atom": 14.71, "magnetic_order": "none", "formation_energy_with_spin_orbit_eV_per_atom": -0.464, "band_gap_with_spin_orbit_eV": 0.0, "states_at_fermi_level_with_spin_orbit_per_eV_per_atom": 0.23, "dimensions_of_bonding": 3, "is_polar": false, "nearest_neighbours_Å": {"Mg–Rh": 2.63, "W–Rh": 2.63}, "neighbours": {"Mg1": "8 Rh at 2.63 Å, 2 Mg at 3.07 Å and 4 W at 3.08 Å", "Mg2": "8 Rh (4 at 2.69 and 4 at 2.74 Å), 5 Mg (1 at 3.07 and 4 at 3.08 Å) and 1 W at 3.14 Å", "W": "8 Rh at 2.63 Å and 6 Mg (4 at 3.08 and 2 at 3.14 Å)", "Rh": "6 Mg (2 at 2.63, 2 at 2.69 and 2 at 2.74 Å), 2 W at 2.63 Å and 5 Rh (1 at 2.96 and 4 at 3.08 Å)"}, "lowest_mixture_of_other_formulas": [{"formula": "Mg5WRh6", "space_group": "Immm", "share_of_atoms": 0.9, "formation_energy_eV_per_atom": -0.507, "structure_is_by_analogy": true}, {"formula": "WRh2", "space_group": "Pnma", "share_of_atoms": 0.075, "formation_energy_eV_per_atom": -0.264, "structure_is_from": "Alexandria"}, {"formula": "W", "share_of_atoms": 0.025}], "energy_above_that_mixture_meV_per_atom": 9}, "notes_on_the_results": {"notes": ["The relaxed crystal is itself among the listed phases, one built by analogy with a form of Mg₃Rh₄As.", "No lower state came from starting with parallel or opposed spins.", "It has no gap, as the valence and conduction bands overlap, by at least 0.44 eV.", "With spin–orbit coupling it has no gap, as the valence and conduction bands overlap by at least 0.40 eV. Without it there is none, as they overlap by at least 0.44 eV. The two overlaps come from different k-points, so a change in them needn't all be the coupling's."]}, "run_times": {"relaxation_and_ground_state": ["The learned potential PET-MAD, first guess at the structure, which DFT may not use (8 atoms): 17 s on 4 vCPUs (AMD EPYC).", "r²SCAN single point, 8 runs: from 6 s (8 atoms, 288 k-points, light settings) to 16 s (16 atoms, 128 k-points, spin-polarised, light settings) on 4 vCPUs (AMD EPYC), summing to 86 s.", "r²SCAN single point, 2 runs (16 atoms, spin-polarised, light settings): 10 s (128 k-points) and 12 s (144 k-points) on 16 vCPUs (AMD EPYC).", "r²SCAN relaxation (8 atoms, 288 k-points, 5 steps): 17 s on 4 vCPUs (AMD EPYC).", "r²SCAN single point with band energies, 3 runs (8 atoms, 400 k-points): from 16 s (bands at 50 k-points) to 24 s (bands at 172 k-points) on 4 vCPUs (AMD EPYC), summing to 57 s.", "r²SCAN single point with band energies (8 atoms, 400 k-points, bands at 548 k-points): 11 s on 16 vCPUs (AMD EPYC).", "r²SCAN single point with density of states (8 atoms, 147 k-points, 1,176-point k-mesh for the density of states): 14 s on 4 vCPUs (AMD EPYC).", "r²SCAN+SOC single point with density of states (8 atoms, 147 k-points, 1,176-point k-mesh for the density of states): 14 s on 16 vCPUs (AMD EPYC).", "r²SCAN+SOC single point with band energies (8 atoms, 147 k-points, bands at 12 k-points): 16 s on 4 vCPUs (AMD EPYC).", "Together these used 26 vCPU-minutes."]}}